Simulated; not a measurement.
{"formula": "K2ThBr4Cl2", "space_group": "C2/m", "property": "electric field gradients and quadrupole couplings", "method": {"name": "r²SCAN+rVV10", "program": "dft", "known_error": "In our tests on 74 crystals, 83 quadrupole couplings of various elements lay typically 10% from the measured ones, and within 25% four times in five, though small ones can be far off."}, "notes": ["The gradients are for atoms at rest. Vzz is the tensor's principal value of largest size. A coupling is the size of eQVzz/h, for the isotope's tabulated quadrupole moment Q (Stone, IAEA, INDC(NDS)-0833, 2021).", "Spin–orbit coupling is left out, which can move the gradients at and beside Th. In our tests it moved some heavy elements' by next to nothing, and Bi's in Bi₂Se₃ by over half.", "We haven't compared a gradient at Th with measurement, so the known error doesn't cover it.", "The remaining notes are on the crystal's structure and ground state.", "The gap of a halide in r²SCAN+rVV10 is typically 25 to 35% too narrow, by our tests."], "caution": "Some of these results are doubtful; see the notes after them.", "structure": {"cell": {"a": 12.831, "b": 7.67, "c": 7.713, "beta": 126.03}, "sites": [["K", "4i", 0.2432, 0, 0.7407], ["Th", "2a", 0, 0, 0], ["Br", "8j", 0.0513, 0.2577, 0.3053], ["Cl", "4i", 0.2473, 0, 0.1477]], "relaxed_in": "r²SCAN+rVV10", "starting_structure": "a calculated one, made by putting other elements into a structure from the Materials Project or the Crystallography Open Database and relaxing it with the learned potential PET-OMat"}, "values": {"sites": {"K": {"Vzz_1e21_V_per_m2": -1.11, "asymmetry": 0.19, "isotope": "39K", "quadrupole_coupling_size_MHz": 1.62, "highest_NQR_line_MHz": 0.814}, "Th": {"Vzz_1e21_V_per_m2": -13.0, "asymmetry": 0.59, "isotope": "229Th", "quadrupole_coupling_size_MHz": 975, "highest_NQR_line_MHz": 276}, "Br": {"Vzz_1e21_V_per_m2": -3.4, "asymmetry": 0.78, "isotope": "79Br", "quadrupole_coupling_size_MHz": 25.3, "highest_NQR_line_MHz": 13.9}, "Cl": {"Vzz_1e21_V_per_m2": 1.04, "asymmetry": 0.91, "Vzz_axis": "along a", "isotope": "35Cl", "quadrupole_coupling_size_MHz": 2.06, "highest_NQR_line_MHz": 1.16}}}, "ground_state": {"method": "r²SCAN+rVV10", "program": "dft", "energy_above_hull_meV_per_atom": 37, "magnetic_order": "none"}, "notes_on_the_results": {"notes": ["By Löwdin's projections, Cl's p orbital along the axis of Vzz holds 1.77 electrons, and the two across it 1.85 each on average. These counts move charge from anions to cations, so they compare only between sites with like neighbours, and to about 0.03 electron. In our tests an imbalance of under 0.2 electron followed the gradient poorly.", "Where the asymmetry is near 1, Vzz's sign and axis say little."]}, "run_times": {"this_property": ["r²SCAN+rVV10 single point with electric field gradients (9 atoms, 5×5×5 k-mesh): 11 s on 4 vCPUs (AMD EPYC).", "r²SCAN+rVV10 single point (9 atoms, 5×5×5 k-mesh): 14 s on 4 vCPUs (AMD EPYC).", "Together these used 1.7 vCPU-minutes."]}}